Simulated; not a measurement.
{"material": "A free film of polar orthorhombic (Pca2₁) HfO2 with (011) faces, 8 layers of cations thick, at its crystal's own lattice, with 1 × (O replaced by N on the polarisation's positive face and H⁺ added on its negative one) in the cell", "series": ["A free film of polar orthorhombic (Pca2₁) HfO2 with (011) faces, 8 layers of cations thick, at its crystal's own lattice. What changes is what cancels the polarisation's bound charge.", "A free film of a compound in the phase polar orthorhombic (Pca2₁) with (011) faces, 8 layers of cations thick, at its crystal's own lattice, with 1 × (O replaced by N on the polarisation's positive face and H⁺ added on its negative one) in the cell. What changes is the compound."], "method": "Plane-wave PAW DFT in VASP 6.6.1, with static nuclei and a 600 eV cutoff, on a neutral periodic film of Hf16O31HN with 14 Å of vacuum and a dipole correction. It was cut from the crystal's r²SCAN+rVV10 structure (indexed on a cell of 5.225, 5.015 and 5.038 Å at 90.0°, 90.0° and 90.0°), with a face of 5.225 × 7.108 Å at 90.0°. Energies are on a 2×1 k-mesh that is shifted off Γ. Levels are on a 2×2 one with Γ, which can miss a band's edge, and so are HSE06's energies, as differences from r²SCAN+rVV10's. One-shot HSE06 is HSE06's energy and levels on r²SCAN+rVV10's orbitals, without self-consistency. There is no vibrational energy, substrate or electrode. The learned potential PET-MAD, with an electrostatic term of ours, relaxed 821 arrangements of a face on 1 cut of the crystal, with the inside held, and then 45 whole films. With its steps, r²SCAN+rVV10 relaxed 3 structures, and this is the lowest that keeps the phase. The others ended +0.08 and +0.09 eV from it. No larger cell was searched, and no other phase unless the film fell into it. Every atom was free, with no symmetry. The other functionals' values are single points on that structure and on its crystal's. By our own marks, a film keeps its phase if at most a twentieth of its middle layers' bonds break, as few are new, and as vectors they lie within 0.35 Å of the crystal's on average. A bond that moves by over 1.2 Å counts as broken.", "known_errors": ["We have no measured energy for this sort of ending.", "The crystals' ionisation energies in HSE06, one-shot or self-consistent, against 9 from photoemission on oxides and GaN: 7% off on average (our mark is 10%), and 3 are too large in size; the changes between them are 71% off (mark 50%), and 24 of 27 go the right way. This missed our marks.", "A search with twice the effort, from another seed, found a lower form, by over 0.02 J/m², in 3 of 34 films with an ending or moved ions that keep their phase. The largest gain was 0.09 J/m², or 8% of their mean surface energy.", "The records give the forms so found, but a film with no such start may have missed as much.", "With hydrogen on the faces, the levels depend on which of several nearly tied arrangements is lowest. In 33 of our first 94 watered films with several forms, those within 0.1 eV of each other differed by over 0.5 eV in the vacuum's step, and by up to 1.9 eV, or 30% of an ionisation energy.", "In PBEsol, Quantum ESPRESSO's energies for each area differ from VASP's by 1.1% on average, in 82 of our bare films.", "On average over the 348 of our bare HfO2 films that had both, one-shot HSE06 differs from self-consistent HSE06 by 0.3% in the energy for each area, +0.05 eV (+0.6%) in the ionisation energy and +0.13 eV (+2.5%) in the gap.", "Another code, our DFT code, with its own PAW files, puts the polar, antipolar and tetragonal crystals' r²SCAN+rVV10 energies over the monoclinic's within 2.1 meV per cation of VASP's, and within 3.5%."], "doubts": ["Some of these results are doubtful; see the notes after them."], "thickness_at_the_crystal's_density_nm": 1.42, "r²SCAN+rVV10_phase": "Of the 81 bonds that its middle has as cut, it has broken 0, and it has made 1 new. As vectors they lie 0.11 Å from the crystal's. The coordination there is 6.8. So it keeps its phase.", "energies": {"about": "The film's energy over that of its crystal and the gases, for the area of its two faces, so it's their mean. The cell takes up 1 NH3 and gives off 1 H2O, as free molecules at 0 K.", "surface_energy_J_per_m2": {"r²SCAN+rVV10": 2.217, "r²SCAN": 1.969, "PBEsol": 1.801, "LDA": 2.023, "one-shot HSE06": 1.801, "HSE06": 1.795, "spread_as_percent_of_the_main_value": 19}, "the_compound's_usual_phase": "monoclinic (P2₁/c)", "the_film's_energy_over_that_phase's_crystal_and_the_gases_meV_per_cation": {"r²SCAN+rVV10": 687.2, "r²SCAN": 632.2, "PBEsol": 581.8, "LDA": 634.8, "one-shot HSE06": 593.8, "HSE06": 592.5}, "its_own_crystal's_part_of_that_meV_per_cation": {"r²SCAN+rVV10": 44.8, "r²SCAN": 61.7, "PBEsol": 60.0, "LDA": 48.6, "one-shot HSE06": 71.9, "HSE06": 72.4}, "energy_of_the_change_from_the_bare_film_eV": {"for": "each pair of charges", "r²SCAN+rVV10": 0.284, "r²SCAN": 0.376, "PBEsol": 0.221, "LDA": 0.201, "one-shot HSE06": 0.327, "HSE06": 0.332, "methods_agree_on_the_sign": "yes"}}, "r²SCAN+rVV10_stress": {"about": "The film's stress beyond its crystal's, as the mean of its two faces. It's positive where a face would shrink, and x is along the cell's first axis.", "surface_stress_N_per_m": {"xx": -0.37, "yy": 4.52, "xy": -0.13}}, "r²SCAN+rVV10_polarisation": {"the_crystal's_bound_charge_by_formal_charges": "0.91 e on each face of the cell (39 μC/cm²), positive on the bottom", "opposite_charge_of_the_moved_ions_e": 1, "cations'_mean_shift_against_the_anions_along_x_y_and_the_normal_A": {"in_the_crystal": [0.0, 0.204, -0.203], "in_the_film's_middle": [0.006, 0.212, -0.208]}, "about_that_shift": "The film's is the crystal's, plus the mean change in each middle cation's offset from the centre of the 8 anions that are its nearest in the unstrained crystal.", "that_shift_in_the_middle_along_the_crystal's_as_percent_of_it": 103}, "levels_eV": {"the_top's_vacuum_over_the_bottom's": {"r²SCAN+rVV10": -0.29, "r²SCAN": -0.29, "PBEsol": -0.27, "LDA": -0.27, "HSE06": -0.34}, "about_the_edges": "Against the vacuum beside each face. The film's own edges are its last filled and first empty levels, wherever in the film they lie. The crystal's edges are those of the bulk, placed by the mean potential at the middle layers' cations, so they leave out surface states and confinement.", "the_film's_own_edges": {"r²SCAN+rVV10": {"top": {"ionisation_energy": 5.61, "electron_affinity": 1.57}, "bottom": {"ionisation_energy": 5.9, "electron_affinity": 1.87}, "gap": 4.03}, "one-shot HSE06": {"top": {"ionisation_energy": 6.32, "electron_affinity": 1.23}, "bottom": {"ionisation_energy": 6.61, "electron_affinity": 1.53}, "gap": 5.08}, "HSE06": {"top": {"ionisation_energy": 6.18, "electron_affinity": 1.31}, "bottom": {"ionisation_energy": 6.53, "electron_affinity": 1.66}, "gap": 4.87}}, "the_crystal's_edges": {"r²SCAN+rVV10": {"top": {"ionisation_energy": 6.17, "electron_affinity": 1.16}, "bottom": {"ionisation_energy": 6.46, "electron_affinity": 1.45}, "gap": 5.01}, "one-shot HSE06": {"top": {"ionisation_energy": 6.92, "electron_affinity": 0.65}, "bottom": {"ionisation_energy": 7.21, "electron_affinity": 0.94}, "gap": 6.27}, "HSE06": {"top": {"ionisation_energy": 6.82, "electron_affinity": 0.65}, "bottom": {"ionisation_energy": 7.17, "electron_affinity": 0.99}, "gap": 6.18}}, "change_in_the_crystal's_ionisation_energy_from_the_bare_film_as_the_faces'_mean": {"r²SCAN+rVV10": -0.04, "one-shot HSE06": -0.04, "HSE06": -0.05, "methods_agree_on_the_sign": "too close to tell"}}, "r²SCAN+rVV10_structure": {"about": "Coordinations are Hoppe's effective ones, with their weighted bond lengths. An anion's charge is Bader's, with its hydrogens'. A face's anions are those down to 1.2 Å under its outer layer of cations.", "space_group_within_0.05_A": "P1", "its_cut_leaves_two_like_faces": false, "the_crystal": {"coordination": 6.8, "bond_A": 2.131, "bader_charge_e": 2.66, "anions": ["4 O on 3 cations at 2.10 Å, -1.32 e", "4 O on 4 cations at 2.17 Å, -1.34 e"]}, "layers_of_cations_from_the_top": {"coordination": [5.3, 6.9, 6.7, 6.8, 6.7, 6.8, 6.6, 5.2], "bond_A": [2.08, 2.137, 2.13, 2.131, 2.13, 2.137, 2.147, 2.074], "bader_charge_e": [2.61, 2.67, 2.66, 2.66, 2.65, 2.64, 2.61, 2.52]}, "spacings_between_them_A": [1.604, 1.861, 1.738, 1.824, 1.716, 2.001, 1.272], "their_changes_from_the_crystal's_percent": [-9.8, 4.7, -2.2, 2.6, -3.4, 12.6, -28.4], "each_face's_anions_and_any_foreign_ones_inside": {"top": ["1 O on 2 cations at 2.05 Å, -1.31 e", "3 O on 3 cations at 2.11 Å, -1.31 e", "1 OH on 2 cations at 2.19 Å, -0.71 e"], "bottom": ["1 O on 2 cations at 1.99 Å, -1.28 e", "3 O on 3 cations at 2.12 Å, -1.32 e"], "inside": ["1 N on 4 cations at 2.13 Å, -1.63 e"]}, "cell_A": [[5.225, 0.0, 0.0], [0.0, 7.108, 0.0], [0.0, 0.0, 27.3]], "fractional_positions": {"H": "0.0109 0.9075 0.7445", "O": "0.4024 0.9746 0.7420; 0.2714 0.5002 0.7244; 0.8790 0.8786 0.7207; 0.7376 0.4560 0.7140; 0.1284 0.2115 0.6751; 0.2330 0.7538 0.6578; 0.6333 0.1408 0.6555; 0.7295 0.7179 0.6470; 0.3616 0.4644 0.6123; 0.8641 0.3974 0.5941; 0.2632 0.0054 0.5924; 0.7613 0.9638 0.5805; 0.1274 0.7172 0.5463; 0.2337 0.2575 0.5274; 0.6279 0.6422 0.5269; 0.7362 0.2182 0.5166; 0.3711 0.9657 0.4820; 0.2664 0.5107 0.4622; 0.8730 0.8912 0.4614; 0.7610 0.4710 0.4520; 0.1294 0.2214 0.4176; 0.6245 0.1397 0.3973; 0.2409 0.7560 0.3953; 0.7356 0.7188 0.3839; 0.8449 0.3834 0.3401; 0.3053 0.4777 0.3351; 0.7540 0.9748 0.3181; 0.6918 0.6327 0.2734; 0.1834 0.7407 0.2646; 0.2636 0.2513 0.2561; 0.7811 0.2379 0.2555", "Hf": "0.4554 0.2355 0.7138; 0.5173 0.7202 0.7115; 0.0176 0.4926 0.6608; 0.9663 0.9728 0.6470; 0.4622 0.7393 0.5880; 0.5298 0.2315 0.5836; 0.0314 0.9960 0.5232; 0.9652 0.4780 0.5210; 0.4684 0.2426 0.4581; 0.5334 0.7326 0.4524; 0.0302 0.5029 0.3975; 0.9645 0.9870 0.3873; 0.4681 0.7535 0.3236; 0.5253 0.2324 0.3147; 0.0043 0.4726 0.2762; 0.0429 0.0139 0.2688", "N": "0.2515 0.0181 0.3295"}}, "notes_on_the_results": {"doubts": ["The bare film that its change counts from is only metastable, 0.36 J/m² over one that has left the phase, in r²SCAN+rVV10."]}, "run_times": ["a crystal's r²SCAN+rVV10 relaxation in VASP, with steps from PET-MAD (12 atoms): 430 s on 8 vCPUs (AMD EPYC).", "a search of the faces with the learned potential PET-MAD, 5 runs (48 to 49 atoms): 248 to 435 s each on 16 vCPUs (AMD EPYC, Intel Xeon).", "a film's r²SCAN+rVV10 relaxation in VASP, with steps from PET-MAD, 10 runs (48 to 49 atoms): 349 to 2,194 s each on 16 vCPUs (AMD EPYC, Intel Xeon).", "relaxations with the learned potential PET-MAD, 2 runs (48 to 49 atoms): 38 to 75 s each on 8 vCPUs (AMD EPYC).", "a film's single points in VASP, in r²SCAN+rVV10, r²SCAN, PBEsol and the LDA, with Bader's charges by critic2, 2 runs (48 to 49 atoms): 600 to 695 s each on 16 vCPUs (Intel Xeon).", "a film's one-shot HSE06 single point in VASP, after one in r²SCAN+rVV10, 2 runs (48 to 49 atoms): 608 to 838 s each on 16 vCPUs (AMD EPYC, Intel Xeon).", "a film's HSE06 single point in VASP, after one in r²SCAN+rVV10, 2 runs (48 to 49 atoms): 3,976 to 4,595 s each on 32 vCPUs (AMD EPYC).", "a crystal's single points in VASP, in r²SCAN+rVV10, r²SCAN, PBEsol and the LDA, with Bader's charges by critic2, 2 runs (12 atoms): 138 to 257 s each on 8 vCPUs (AMD EPYC, Intel Xeon).", "a crystal's one-shot HSE06 single point in VASP, after one in r²SCAN+rVV10, 3 runs (12 atoms): 124 to 135 s each on 8 vCPUs (AMD EPYC, Intel Xeon).", "a crystal's HSE06 single point in VASP, after one in r²SCAN+rVV10, 3 runs (12 atoms): 583 to 711 s each on 32 vCPUs (AMD EPYC).", "a crystal's r²SCAN+rVV10 relaxation in VASP, with steps from PET-MAD (12 atoms): 473 s on 16 vCPUs (AMD EPYC).", "a crystal's single points in VASP, in r²SCAN+rVV10, r²SCAN, PBEsol and the LDA, with Bader's charges by critic2 (12 atoms): 176 s on 16 vCPUs (AMD EPYC).", "a molecule's r²SCAN+rVV10 relaxation in VASP, and its single points in the other functionals, 2 runs (3 to 4 atoms): 344 to 457 s each on 16 vCPUs (AMD EPYC, Intel Xeon)."]}